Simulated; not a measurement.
{"formula": "LiOH", "space_group": "P4/nmm", "property": "relaxed structure and ground state", "method": {"name": "r²SCAN0", "program": "dft", "in_general": "The crystal is relaxed with density functional theory in a plane-wave PAW code, using r²SCAN0, a hybrid of r²SCAN with a quarter of exact exchange, with spin. DFT starts from a learned potential's guess (PET-MAD or PET-OMat) where that lies near the starting structure, and from the starting structure too where the guess goes far. A few collinear magnetic orders are tried wherever a moment survives, and the relaxation keeps the starting symmetry unless such an order lowers it. All this is at 0 K, for perfectly ordered crystals, without zero-point energy, spin–orbit coupling, a Hubbard U or long-range dispersion forces. Here r²SCAN relaxes each crystal first and searches its magnetic orders. r²SCAN0 then relaxes it again on a coarser k-mesh, and its energy is corrected to the usual mesh by the change that r²SCAN shows between the two. In HSE06, where we tested it, that leaves an error of about 2 meV per atom in an insulator, and up to 20 in a metal. Where both functionals give a crystal no moments and a gap of over 0.15 eV, and r²SCAN shows that the coarser mesh displaces its structure, that is corrected in the same way."}, "structure": {"origin_choice": 2, "cell": {"a": 3.486, "c": 4.306}, "sites": [["Li", "2a", 0.75, 0.25, 0], ["O", "2c", 0.25, 0.25, 0.196], ["H", "2c", 0.25, 0.25, 0.4171]], "relaxed_in": "r²SCAN0", "starting_structure": "a measured one from the Crystallography Open Database", "before_relaxation": {"space_group": "P4/nmm", "origin_choice": 2, "cell": {"a": 3.546, "c": 4.334}, "sites": [["Li", "2a", 0.75, 0.25, 0], ["O", "2c", 0.25, 0.25, 0.1941], ["H", "2c", 0.25, 0.25, 0.4072]]}}, "values": {"volume_Å3_per_atom": 8.72, "density_g_per_cm3": 1.52, "formation_energy_eV_per_atom": -1.673, "band_gap_eV": 7.18, "least_direct_gap_eV": 7.18, "magnetic_order": "none"}, "measured": ["Measured at an unlisted temperature: a = 3.546 Å and c = 4.334 Å (Wyckoff, Crystal Structures, volume 1, 1963; COD 9008958). The relaxed volume is 4.0% smaller. In the measured cell, the relaxed fractional coordinates put every atom within 0.05 Å of its measured place."], "notes_on_the_results": {"notes": ["Relaxed LiOH: space group P4/nmm, 6 atoms in the primitive cell, 8.72 Å³ per atom, 1.52 g/cm³", "Neighbours: Li has 4 O at 1.94 Å [LiO₄, with angles of 101 and 128°]. O has 1 H at 0.95 Å and 4 Li at 1.94 Å. H has 1 O at 0.95 Å, and faces 4 O at 2.98 Å (O–H···O 124°, beyond van der Waals contact). The shortest Li–Li distance is 2.47 Å.", "The strongest bonds, judged by their lengths, form layers, and the shortest contact between those is H–H at 2.57 Å. Between atoms other than H it is O–O at 3.60 Å.", "Formation energy: −1.673 eV per atom, from bcc Li (space group Im-3m), O₂ molecules and H₂ molecules.", "Magnetism: no moments.", "r²SCAN had relaxed the crystal to 8.79 Å³ per atom.", "Band gap (r²SCAN0): 7.18 eV, direct, at Γ. On this structure r²SCAN's gap is 4.90 eV, and direct."]}, "run_times": {"this_calculation": ["r²SCAN single point, 3 runs (6 atoms): from 2 s (64 k-points) to 3 s (720 k-points) on 4 vCPUs (AMD EPYC), summing to 8 s.", "r²SCAN relaxation, 2 runs (6 atoms): 3 s (720 k-points, 2 steps) and 4 s (192 k-points, 9 steps) on 4 vCPUs (AMD EPYC).", "r²SCAN0 relaxation (6 atoms, 64 k-points, 6 steps): 15 s on 16 vCPUs (Intel Xeon).", "r²SCAN single point with band energies, 2 runs (6 atoms, 192 k-points): 2 s (bands at 3 k-points) and 3 s (bands at 123 k-points) on 4 vCPUs (AMD EPYC).", "r²SCAN0 single point (6 atoms, 108 k-points): 6 s on 16 vCPUs (Intel Xeon).", "Together these used 6.9 vCPU-minutes."]}}